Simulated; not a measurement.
{"formula": "CrCoRu", "space_group": "P2_1/m", "property": "Mössbauer parameters", "of": {"nucleus": "99Ru"}, "method": {"name": "r²SCAN", "program": "dft", "known_error": "In our tests its isomer shifts missed 11 measured ones by 0.06 mm/s on average, of a range of 1.9."}, "notes": ["The parameters are for atoms at rest. Velocities are for the γ ray of 89.4 keV. The coupling is eQVzz, for the excited level's tabulated quadrupole moment Q of +231 mb (Stone, IAEA, INDC(NDS)-0833, 2021).", "The hyperfine field rests on the calculated magnetic order, leaves out its orbital and dipolar parts, which can be as large, and isn't given as a value. In our tests on two oxides, with parallel spins, it was 0.9 and 2.9 times the measured one.", "The isomer shift is against Ru metal, from the density at the nucleus by a straight line that is fitted to the measured shifts of 11 sites. Four of those are complex ions, which we calculated in salts of our own choice. We haven't compared this nucleus's calculated couplings with measured ones.", "The gradients are those of the magnetic state, whose order, uneven filling of the orbitals or slight distortion can give a site a gradient or an asymmetry that the structure's symmetry forbids.", "The remaining notes are on the crystal's structure and ground state.", "r²SCAN puts the magnetic metals Cr, Fe and Co too low in energy beside many of their compounds, so one that has been made can seem unstable, most of all where that element is among its competing phases.", "r²SCAN can give a metal moments that are too large, or that the real one lacks, and can choose the wrong order."], "caution": "The crystal's structure or ground state is in some doubt; see the notes after the results.", "values": {"sites": {"Ru": {"isomer_shift_mm_per_s": 0.07, "quadrupole_coupling_mm_per_s": 0.16, "Vzz_1e21_V_per_m2": 2.08, "asymmetry": 0.5, "Vzz_axis": "at 14° to its shortest bond (to Cr)", "contact_hyperfine_field_T": null}}}, "structure": {"cell": {"a": 4.54, "b": 4.188, "c": 4.513, "beta": 119.61}, "sites": [["Cr", "2e", 0.176, 0.25, 0.1748], ["Co", "2e", 0.4978, 0.25, 0.8428], ["Ru", "2e", 0.8182, 0.25, 0.4953]], "relaxed_in": "r²SCAN", "starting_structure": "a calculated one from the Alexandria database"}, "ground_state": {"method": "r²SCAN", "program": "dft", "energy_above_hull_meV_per_atom": 181, "magnetic_order": "ferrimagnetic"}, "notes_on_the_results": {"notes": ["At Ru the calculation gives a contact hyperfine field of size 6.5 T.", "By Löwdin's projections, Ru's d orbitals hold 7.37 electrons, and dxy + dx²−y² − (dxz + dyz)/2 − dz² is +0.02, with z along the axis of Vzz. These counts move charge from anions to cations, so they compare only between sites with like neighbours, and to about 0.03 electron. A positive imbalance makes Vzz more positive, but uneven p orbitals, which aren't counted, often outweigh it.", "The remaining notes are on the crystal's structure and ground state.", "The ground state leaves out spin–orbit coupling, which is strong on Ru, and can change or remove the moments, and with them the order and any gap."]}, "run_times": {"this_property": ["r²SCAN single point with electric field gradients, 2 runs (6 atoms, spin-polarised): 81 s (2,496 k-points) and 2.2 min (5,488 k-points) on 16 vCPUs (AMD EPYC).", "r²SCAN single point (6 atoms, 1,152 k-points, spin-polarised): 50 s on 16 vCPUs (AMD EPYC).", "Together these used 71 vCPU-minutes."]}}